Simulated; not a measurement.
{"film": "amorphous In₂O₃", "defect": "an oxygen vacancy", "series": "Oxygen vacancies in amorphous In₂O₃, from site to site", "method": "Plane-wave PAW DFT in our DFT code, at the one k-point (¼, ¼, ¼) and at the film's own fixed lattice. r²SCAN found the structures, with the middle of a smooth cutoff at 330 eV in the searches and then at 540 eV. HSE06, DD-PBE0 and HISS are single points at those structures, at 510 eV. DD-PBE0 has 1/ε∞ = 0.243 of exact exchange, by the film's calculated ε∞, and HISS is a double range-separated hybrid. An even number of electrons was relaxed without spin, and then tested for a lower magnetic state in r²SCAN, but in the hybrids only at saddles with a narrow gap. \"HSE06, relaxed\" is no single point, but has each structure converged again in HSE06. At each charge DFT relaxed starting structures about the site, and for a full shell that stayed there a learned potential proposed more. The lowest form at the site was taken, which needn't be the lowest in the cell. Where hops were searched, it then settled, step by step, into any lower minimum that it reaches with its electrons kept, either over less than 0.2 eV or, if that minimum is no hop away, by a way no higher than its lowest hop. Values are for the settled form unless they say otherwise. A vacancy lies at that O site of the perfect film which is left over when all O are matched to those by the least movement, so it can move while trapped electrons stay on some of the same metals. An ionised one often settles at another site, and its main level then includes that move. Annealing, which wasn't done, would let an ionised one find lower sites and the glass close up further about it, and so raise its levels. A formation energy has the Fermi level at the conduction edge, counts O from ½O₂ and H from ½H₂ at rest, and has Kumagai and Oba's correction for a charge's images. A level (q/q′) is the Fermi level at which those charges tie. Levels are counted from the same method's conduction edge in the perfect cell, with its atoms at rest, so a negative one is in the gap and a positive one in the band. That edge is at Γ, from a 2×2×2 mesh. Electrons that spread over more than a quarter of the atoms are the band's, and give no value. Atoms' shares and charges, lengths and harmonic wavenumbers are r²SCAN's. A free energy adds the ideal gas and three modes for each atom that comes or goes, and no other change in the film's vibrations or edges. To see whether the glass itself had relaxed, each full shell's form was undone, with any missing O put back in the best of up to 25 holes. A form one hop away wasn't, and may include such a gain. It's the end of one of the lowest few hops, and others may end lower. In, Ga and Zn count as bonded to O within 2.65, 2.35 and 2.5 Å, and to H within 2.45, 2.2 and 2.25. A bond to O is broken or made if it passes that by 0.15 Å on both sides. Coordinates are in Å from the O, the vacant site, the H or the middle of two H.", "film's_making": "The film is modelled by 7 cubic, periodic and stoichiometric cells of 180 atoms, with no surface and no hydrogen of their own. A learned potential cooled each from a melt, at 30 K/ps from 1,900 to 700 K, at no pressure. Most compositions were cooled more slowly, but those like this one then tend to crystallise. 5 more of this film's cells were dropped for beginning to crystallise. r²SCAN relaxed the cells to zero pressure, though a cube keeps a shear stress of about 1 GPa, and aged them: it put a vacancy (neutral, and +2) or a proton at each O, or a hydride beside each metal atom, relaxed, undid that and relaxed again, and kept any form that was over 0.04 eV lower with no O–O or metal–metal bond. A wider search can still find lower ones. A sputtered or ALD film isn't made so, and its structure may differ.", "known_errors": "At 34 sites r²SCAN's search was repeated with twice the effort and another seed. Of their 60 forms, 49 kept their energy within 0.05 eV. Seven came out lower, by up to 0.4 eV (about 30% of r²SCAN's gap), and four higher, by up to 0.75. Forms in five compositions were relaxed again in cells eight times as large, in r²SCAN at the lower cutoff and with no new search. Some bare vacancies then gave their electrons to the band, and fell by 0.4 to 1.5 eV (30% of r²SCAN's gap or more), so the small cell can hold forms that a film wouldn't. They were all three neutral ones whose filled level lay within 0.3 eV of the conduction edge, three of 13 from there to 0.7, and seven of nine at +1 within 0.6, but none of 13 deeper forms. With electrons kept at the defect, 39 levels moved by 0.05 eV (root mean square; 4% of that gap), and 81 formation energies by 0.06, but 20 others, in which more than five atoms move over 0.5 Å, by 0.18 (15%). At the same structures, 16 r²SCAN levels differed in VASP by 0.04 eV, and 40 formation energies by 0.07 (root mean squares; 3 and 5% of the gap). From each method's conduction edge, 29 levels lay on average 0.57 eV higher in r²SCAN than in the RPA with G₀W₀'s edge, and 0.40 higher in HSE06 (19 and 14% of G₀W₀'s gap). DD-PBE0's and HISS's differed from the RPA's by 2 and 5% of it (root mean squares), though their gaps are 17% wider. Where the ionised vacancy barely stays at its site, how far it settles depends on the search. ", "lab_check": "We found no measured thermodynamic level or formation energy of this defect in an amorphous film, so those and their trends with composition are unchecked. In crystalline ZnO, each method makes the vacancy deep, with no stable +1 charge, as is observed. Its filled level's depth there was 32% (1.0 eV) less than its absorption peak's energy in HSE06, which misses our bar of 0.8 eV, and 9 to 11% less in DD-PBE0 and HISS. With no bar set, 53 neutral vacancies' filled levels in amorphous InGaZnO₄ were compared with the mean optical depths of states in two sorts of transistor, which were put down to vacancies only by comparison with DFT. On average HSE06's were 17 and 31% too shallow, DD-PBE0's 36 and 13% too deep, and HISS's within 15%. HSE06's gap of amorphous InGaZnO₄ is 21% under measured ones, and DD-PBE0's and HISS's are 8 to 9% over.", "cell": {"atoms": "In72 O108", "side_Å": 13.45, "film's_density_g/cm³": 6.77}, "site": "cell 6, site 162 (In4), an O that was chosen at random, apart from its cell's others", "that_O_in_the_perfect_film": {"its_metals_(and_how_many_O_each_has)": "In at 2.06 Å (5 O), In at 2.13 Å (6 O), In at 2.21 Å (5 O), In at 2.44 Å (6 O)", "Bader_charge_e": -1.27, "electron's_potential_energy_over_the_mean_at_O_eV": -0.27, "atoms_within_3.5_Å_xyz": "O 0.00 0.00 0.00; In 1.27 -0.73 -1.44; In -1.63 0.36 -1.33; In -1.08 -1.31 1.40; In 1.55 1.29 1.38; O 2.75 0.40 -0.26; O -2.45 -1.56 -0.34; O 0.86 -0.13 2.80; O -0.64 -0.85 -2.83; O 0.56 -2.56 1.57; O -2.33 2.05 -0.12; O -0.72 2.01 -2.40; O -2.10 0.20 2.43; O 0.00 2.31 2.27"}, "cell's_gap_eV": {"r²SCAN": 0.92, "HSE06": 1.88, "DD-PBE0": 2.5, "HISS": 2.83, "HSE06, relaxed": 1.95}, "calculated_static_permittivity_in_the_correction": 15.9, "charges": [{"charge": "+2", "starting_structures": "21, of which 21 went to another place or bonding", "has_settled_at_another_O_site": {"its_metals_(and_how_many_O_each_has)": "In at 2.06 Å (6 O), In at 2.12 Å (6 O), In at 2.13 Å (6 O)", "Bader_charge_e": -1.3, "electron's_potential_energy_over_the_mean_at_O_eV": 0.56}, "from_the_chosen_site_Å": 2.93, "film's_change": {"furthest_move": "O by 2.88 Å", "move_over_0.5_Å": "3 O", "bonds_broken": "4 In–O", "bonds_made": "3 In–O"}, "atoms_within_3.5_Å_xyz": "O 0.18 0.18 1.60; In 0.74 -1.75 0.77; In -1.55 1.16 1.03; In 0.82 1.61 -1.63; O -0.78 2.24 -0.58; O -0.32 -2.23 -0.94; In -2.05 -1.28 -1.47; O -0.82 0.10 -2.76; O -2.90 0.26 -0.35; O 2.65 -1.29 -0.57; O 2.61 1.65 -0.52; In 3.22 0.21 0.89; O -0.74 -2.66 2.03; O 2.31 -1.28 2.24", "formation_energy_eV": {"r²SCAN": 1.3, "HSE06": 1.34, "DD-PBE0": 1.91, "HISS": 2.41, "HSE06, relaxed": 1.41}, "of_which_the_images'_correction_in_r²SCAN_eV": 0.34}, {"charge": "+1", "starting_structures": "2, of which 1 gave electrons to the conduction band", "trapped_electrons": {"of_the_highest_filled_level": "In with 4 O has 24% (and gains 0.40 e), In with 5 O has 8% (and gains 0.18 e)", "closest_of_those_metals": "In–In at 3.06 Å, against 3.10 in the perfect film"}, "film's_change": {"furthest_move": "O by 0.43 Å", "bonds_broken": "1 In–O", "bonds_made": "1 In–O"}, "trapped_electrons'_Kohn–Sham_level_eV": {"r²SCAN": -0.41, "HSE06": -0.87, "DD-PBE0": -1.47, "HISS": -1.42, "HSE06, relaxed": -0.92}, "formation_energy_eV": {"r²SCAN": 3.31, "HSE06": 3.29, "DD-PBE0": 3.58, "HISS": 4.12, "HSE06, relaxed": 3.3}, "of_which_the_images'_correction_in_r²SCAN_eV": 0.09}, {"charge": "0", "starting_structures": "35, of which 9 gave electrons to the conduction band", "trapped_electrons": {"of_the_highest_filled_level": "In with 4 O has 22% (and gains 0.67 e), In with 5 O has 10% (and gains 0.31 e)", "closest_of_those_metals": "In–In at 2.86 Å, against 3.10 in the perfect film"}, "film's_change": {"furthest_move": "O by 0.42 Å", "bonds_broken": "1 In–O", "bonds_made": "1 In–O"}, "atoms_within_3.5_Å_xyz": "In 1.17 -0.69 -1.28; In -1.55 0.20 -1.44; In -1.21 -1.45 1.32; O 2.70 0.49 -0.14; In 1.73 1.59 1.56; O 0.60 -2.41 1.51; O -2.47 -1.63 -0.40; O -2.43 1.77 -0.30; O 1.08 0.07 2.87; O -2.04 0.14 2.35; O -0.13 2.31 2.12; O -0.74 1.96 -2.48; O -0.67 -0.95 -3.06", "trapped_electrons'_Kohn–Sham_level_eV": {"r²SCAN": -0.24, "HSE06": -0.67, "DD-PBE0": -1.25, "HISS": -1.1}, "formation_energy_eV": {"r²SCAN": 3.31, "HSE06": 3.09, "DD-PBE0": 3.1, "HISS": 3.59}}], "level_(+2/0)_from_the_conduction_edge_eV": {"r²SCAN": 1.0, "HSE06": 0.87, "DD-PBE0": 0.6, "HISS": 0.59}, "stable_charge_at_the_conduction_edge,_before_any_hop": {"r²SCAN": "+2", "HSE06": "+2", "DD-PBE0": "+2", "HISS": "+2"}, "those_methods_agree_on_it": true, "levels_with_every_charge_at_the_chosen_site_eV": {"(+1/0)": {"r²SCAN": 0.0, "HSE06": -0.2, "DD-PBE0": -0.47, "HISS": -0.53}}, "notes": ["At charge +1, in r²SCAN, the highest filled level lies over the conduction edge or within 0.6 eV of it, so in a larger cell the band may take its electrons.", "At charge 0, in r²SCAN, the highest filled level lies over the conduction edge or within 0.3 eV of it, so in a larger cell the band may take its electrons.", "At charge 0, relaxing in HSE06 led to another structure, with a move of 0.8 Å, so that has no value."], "note_on_the_runs": "A run of rough relaxations has up to four, with the time of all and the steps of the longest.", "run_times": ["rough r²SCAN relaxations of a search, in our DFT code, 20 runs (179 to 180 atoms): 38 to 572 s each on 8 vCPUs (AMD EPYC).", "relaxations with a learned potential, and not DFT (179 atoms): 9 s on one shared H100.", "r²SCAN relaxation and single point, in our DFT code, 4 runs (179 to 180 atoms): 296 to 857 s each on 8 vCPUs (AMD EPYC).", "single points in HSE06, DD-PBE0, HISS, with the search for lower states, in our DFT code, 4 runs (179 to 180 atoms): 38 to 146 s each on one H200.", "HSE06 relaxation and single point, in our DFT code, 4 runs (179 to 180 atoms): 21 to 79 s each on one H200.", "the molecule O₂ in each method, in our DFT code (2 atoms): 53 s on one H200.", "r²SCAN force constants by finite differences, in our DFT code (180 atoms): 352 s on 8 vCPUs (AMD EPYC).", "r²SCAN relaxation and single point, in our DFT code (180 atoms): 14 s on one H200.", "single points in r²SCAN, HSE06, DD-PBE0, HISS, with the search for lower states, in our DFT code (180 atoms): 143 s on one H200.", "single points in HSE06, with the search for lower states, in our DFT code (180 atoms): 47 s on one H200."]}